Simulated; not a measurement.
{"formula": "ScHfFe4", "space_group": "F-43m", "property": "plasma frequency and Fermi velocity", "method": {"name": "r²SCAN", "program": "The DFT code and BoltzTraP2 26.3.1", "known_error": "In our tests on 28 metals, its plasma frequencies missed the measured ones by 13% in the median and were mostly too high, most of all in the magnets Fe and FeSn, at 1.7 and 2.6 times the measured."}, "notes": ["BoltzTraP2 interpolated the bands from 220 irreducible k-points. The sums over the Fermi surface are at 300 K, without spin–orbit coupling. The plasma frequency is Drude's, unscreened. All electrons are taken to have one mean free path λ, which isn't calculated. Correlations that make electrons heavier are left out.", "These are the figures of the magnetic order that is given, and can change much with that order.", "The remaining notes are on the crystal's structure and ground state.", "r²SCAN can give a metal moments that are too large, or that the real one lacks, and can choose the wrong order."], "values": {"plasma_frequency_eV": 3.32, "rms_fermi_velocity_1e5_m_per_s": 4.06, "resistivity_times_mean_free_path_1e-16_ohm_m2": 20.8, "spin_polarisation_of_current_percent": 54}, "structure": {"cell": {"a": 7.032}, "sites": [["Sc", "4a", 0, 0, 0], ["Hf", "4c", 0.25, 0.25, 0.25], ["Fe", "16e", 0.6251, 0.6251, 0.6251]], "relaxed_in": "r²SCAN", "starting_structure": "a calculated one from the Alexandria database"}, "ground_state": {"method": "r²SCAN", "program": "dft", "energy_above_hull_meV_per_atom": 0, "magnetic_order": "ferrimagnetic"}, "notes_on_the_results": {"notes": ["The mean plasma frequency is 2.91 eV for the majority spin and 1.59 eV for the minority spin, which add in squares. In these sums the two spins have 0.17 and 0.20 states per eV and atom, with root-mean-square velocities of 5.26 and 2.65 × 10⁵ m/s. With one relaxation time, the current's spin polarisation is 54%, in favour of the majority spin."]}, "run_times": {"this_property": ["r²SCAN single point with band energies, 2 runs (6 atoms, 1,024 k-points, spin-polarised): 24 s (bands at 45 k-points) and 30 s (bands at 84 k-points) on 4 vCPUs (AMD EPYC).", "r²SCAN single point with band energies, 3 runs (6 atoms, 1,024 k-points, spin-polarised): from 17 s (bands at 220 k-points) to 23 s (bands at 320 k-points) on 16 vCPUs (AMD EPYC), summing to 63 s.", "BoltzTraP2, band interpolation and Boltzmann transport, 3 runs (6 atoms, 12 bands): from 10 s (45 irreducible k-points) to 13 s (220 irreducible k-points) on 4 vCPUs (AMD EPYC), summing to 34 s.", "Together these used 23 vCPU-minutes."]}}